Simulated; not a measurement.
{"formula": "MnFeSi", "space_group": "P-62m", "property": "phonon spectrum", "method": {"name": "harmonic phonons by finite displacements in r²SCAN", "program": "The DFT code for the forces and phonopy 4.13 for the interpolation, with our own scripts for the force constants and sums", "known_error": "In our tests on crystals that r²SCAN makes magnetic metals, the highest optical frequency at Γ, without any longitudinal shift, was typically 4% from the measured one and at worst 19% (12 crystals), but it gave a stable ferromagnet (hcp Co) a large imaginary mode in two programs."}, "notes": ["The force constants are from frozen waves at 6 distinct wavevectors, on a superlattice that is at least 12 Å across.", "The electrons are smeared by 0.15 eV, which weakens any anomaly that comes from the Fermi surface.", "The sums over the modes are given whether or not the crystal survives to each temperature, and leave out anharmonicity, thermal expansion, the electrons' part and the spins' part.", "The k-points can move a metal's low modes far: in our tests a denser mesh raised one by half in one metal, and made a large imaginary one real in another.", "An instability that the Fermi surface causes between the calculated wavevectors could be missed, as could a weak one to a uniform strain.", "The Debye temperature is that of a Debye spectrum with the same mean frequency, and can lie far from the usual one, which rests on the sound waves.", "The dispersion's lines are in the reciprocal axes of the conventional cell, and run from Γ up to the wave that doubles the primitive cell. A point with * is interpolated, which is least sure for the lowest branches, and can make a real mode imaginary.", "The remaining notes are on the crystal's structure and ground state.", "r²SCAN puts the magnetic metals Cr, Fe and Co too low in energy beside many of their compounds, so one that has been made can seem unstable, most of all where that element is among its competing phases.", "r²SCAN can give a metal moments that are too large, or that the real one lacks, and can choose the wrong order.", "r²SCAN's large moments on Mn made several metals' volumes over 5% too large in our tests."], "caution": "The crystal's structure or ground state is in some doubt; see the notes after the results.", "values": {"has_imaginary_modes": false, "highest_frequency_cm-1": 434, "optical_frequencies_at_gamma_cm-1": [141, 141, 159, 164, 188, 188, 193, 213, 213, 218, 218, 249, 249, 253, 273, 290, 317, 372, 372, 380, 380, 413, 413, 421], "frequencies_at_zone_boundary_cm-1": {"A": [52, 155, 155, 177, 177, 179, 182, 182, 188, 188, 199, 201, 201, 231, 231, 242, 244, 249, 301, 322, 364, 364, 395, 395, 411, 411, 434], "M": [76, 93, 112, 127, 131, 148, 159, 180, 190, 195, 199, 208, 214, 216, 229, 241, 244, 271, 301, 311, 368, 382, 385, 386, 415, 420, 422], "L": [102, 106, 155, 160, 167, 172, 190, 192, 196, 201, 203, 209, 217, 218, 233, 240, 242, 258, 311, 318, 364, 372, 376, 389, 405, 409, 432]}, "dispersion_cm-1": {"(ζ, 0, 0)": {"ζ = 0": [0, 0, 0, 141, 141, 159, 164, 188, 188, 193, 213, 213, 218, 218, 249, 249, 253, 273, 290, 317, 372, 372, 380, 380, 413, 413, 421], "ζ = 1/4*": [56, 58, 97, 128, 135, 143, 163, 179, 190, 197, 208, 208, 213, 217, 245, 246, 250, 272, 295, 315, 369, 374, 383, 385, 414, 416, 421], "ζ = 1/2": [76, 93, 112, 127, 131, 148, 159, 180, 190, 195, 199, 208, 214, 216, 229, 241, 244, 271, 301, 311, 368, 382, 385, 386, 415, 420, 422]}, "(ζ, ζ, 0)": {"ζ = 0": [0, 0, 0, 141, 141, 159, 164, 188, 188, 193, 213, 213, 218, 218, 249, 249, 253, 273, 290, 317, 372, 372, 380, 380, 413, 413, 421], "ζ = 1/3*": [73, 99, 99, 125, 143, 143, 172, 172, 190, 204, 211, 211, 215, 215, 222, 242, 242, 251, 306, 306, 376, 376, 386, 388, 417, 417, 422], "ζ = 1/2": [76, 93, 112, 127, 131, 148, 159, 180, 190, 195, 199, 208, 214, 216, 229, 241, 244, 271, 301, 311, 368, 382, 385, 386, 415, 420, 422]}, "(0, 0, ζ)": {"ζ = 0": [0, 0, 0, 141, 141, 159, 164, 188, 188, 193, 213, 213, 218, 218, 249, 249, 253, 273, 290, 317, 372, 372, 380, 380, 413, 413, 421], "ζ = 1/4": [102, 102, 124, 135, 148, 172, 172, 179, 179, 199, 199, 213, 229, 229, 234, 237, 237, 264, 315, 319, 370, 370, 387, 387, 410, 410, 432], "ζ = 1/2": [52, 155, 155, 177, 177, 179, 182, 182, 188, 188, 199, 201, 201, 231, 231, 242, 244, 249, 301, 322, 364, 364, 395, 395, 411, 411, 434]}}, "density_of_states": {"bin_width_cm-1": 25, "percent_of_modes": [0, 0, 1, 3, 5, 7, 7, 12, 15, 13, 4, 0, 7, 0, 5, 10, 8, 3]}, "mean_frequency_cm-1": 250, "mean_frequency_by_element_cm-1": {"Mn": 192, "Fe": 225, "Si": 332}, "debye_temperature_of_the_mean_frequency_K": 479, "widest_gap_cm-1": 41, "branch_groups": [{"branches": 18, "range_cm-1": [0, 273], "kinetic_energy_percent": {"Mn": 45, "Fe": 44, "Si": 10}}, {"branches": 2, "range_cm-1": [290, 322], "kinetic_energy_percent": {"Si": 78, "Mn": 19}}, {"branches": 4, "range_cm-1": [363, 395], "kinetic_energy_percent": {"Si": 81, "Fe": 11}}, {"branches": 3, "range_cm-1": [405, 434], "kinetic_energy_percent": {"Si": 79, "Fe": 18}}], "zero_point_energy_meV_per_atom": 46.4, "vibrational_free_energy_meV_per_atom": {"50 K": 46, "100 K": 45, "200 K": 33, "298 K": 13, "600 K": -91, "1000 K": -286}, "vibrational_entropy_J_per_K_mol_atoms": {"50 K": 1.1, "100 K": 5.6, "200 K": 16.0, "298 K": 24.2, "600 K": 40.4, "1000 K": 52.9}, "isochoric_heat_capacity_J_per_K_mol_atoms": {"50 K": 3.1, "100 K": 10.6, "200 K": 18.9, "298 K": 21.8, "600 K": 24.1, "1000 K": 24.6}, "isochoric_specific_heat_at_298_K_J_per_g_K": 0.472, "mean_on_site_force_constant_N_per_m": {"Mn": 134, "Fe": 186, "Si": 198}, "rms_displacement_along_one_axis_at_298_K_Å": {"Mn": 0.075, "Fe": 0.066, "Si": 0.072}, "rms_displacement_along_one_axis_at_0_K_Å": {"Mn": 0.043, "Fe": 0.039, "Si": 0.046}, "rms_displacement_by_axis_at_298_K_Å": {"Mn": {"c": 0.071, "perpendicular to c": 0.078}, "Fe": {"c": 0.073, "perpendicular to c": 0.062}, "Si": {"c": 0.081, "perpendicular to c": 0.066}}}, "structure": {"cell": {"a": 6.389, "c": 3.075}, "sites": [["Mn", "3f", 0.3907, 0, 0], ["Fe", "3g", 0.7318, 0, 0.5], ["Si", "1a", 0, 0, 0], ["Si", "2d", "1/3", "2/3", 0.5]], "relaxed_in": "r²SCAN", "starting_structure": "a calculated one from the Open Quantum Materials Database"}, "ground_state": {"method": "r²SCAN", "program": "dft", "energy_above_hull_meV_per_atom": 12, "magnetic_order": "ferromagnetic"}, "notes_on_the_results": {"notes": ["The zone's boundary is listed only where a wave doubles the cell. The softest mode there has 76% of its kinetic energy on Mn and 24% on Si.", "The forces are those of its calculated ferromagnetic order at 0 K.", "The remaining notes are on the crystal's structure and ground state.", "The crystal lies 12 meV per atom above another structure of this formula, one built by analogy with a form of MnNiSi, in space group Pnma."]}, "run_times": {"this_property": ["r²SCAN single point (9 atoms, 1,024 k-points, spin-polarised): 33 s on 4 vCPUs (AMD EPYC).", "r²SCAN single point, 39 runs (spin-polarised): from 49 s (9 atoms, 1,024 k-points) to 10 min (36 atoms, 256 k-points) on 16 vCPUs, summing to 2.5 h.", "phonopy, phonon spectrum and thermal properties from given force constants (9 atoms): 1 s on 4 vCPUs (AMD EPYC).", "phonopy, phonon density of states from given force constants (9 atoms): 2 s on 4 vCPUs (AMD EPYC).", "phonopy, phonon dispersion from given force constants (9 atoms): 2 s on 4 vCPUs (AMD EPYC).", "Together these used 39 vCPU-hours."]}}